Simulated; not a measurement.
{"formula": "Rh2Al5", "space_group": "P6_3/mmc", "property": "dilute substitutional solute", "of": {"solute": "Au"}, "method": {"name": "r²SCAN supercell, relaxed in a fixed cell and corrected for its strain", "program": "dft", "known_error": "In pure non-magnetic metals, plain r²SCAN missed 22 measured heats of solution by 0.13 eV on average and up to 0.5, 32 changes of volume by 0.6 Å³ and up to 3.8, with transition metals' the worst, and 18 bindings with a vacancy by 0.07 eV and up to 0.2, and all three heats at saturation were 0.3 to 0.7 eV too high; no compound was checked."}, "notes": ["One atom of Au took the place of one of Rh or Al in a supercell of 84 atoms that repeats every 11.1 Å, and the atoms were relaxed in the fixed cell. Each of five unlike sites was calculated.", "An element's sites are numbered in the order in which the structure lists them."], "values": {"replaces": "Rh", "site": ["Rh", "2c", "1/3", "2/3", 0.25], "heat_of_solution_from_its_element_eV": -0.55, "chemical_potential_of_the_replaced_atom_for_that_heat_from_its_element_eV": -2.72, "heat_of_solution_at_saturation_eV": 0.84, "change_of_volume_Å3_per_solute_atom": 5.2}, "structure": {"cell": {"a": 7.898, "c": 7.838}, "sites": [["Rh", "2c", "1/3", "2/3", 0.25], ["Rh", "6h", 0.8703, 0.7406, 0.25], ["Al", "2a", 0, 0, 0], ["Al", "6h", 0.5282, 0.0564, 0.25], ["Al", "12k", 0.192, 0.384, 0.0596]], "relaxed_in": "r²SCAN", "starting_structure": "a calculated one from the Materials Project"}, "ground_state": {"method": "r²SCAN", "program": "dft", "energy_above_hull_meV_per_atom": 0, "magnetic_order": "none"}, "notes_on_the_results": {"notes": ["Its heat of solution on Rh1 is −0.55 eV, counted from fcc Au (space group Fm-3m), so dissolving it gives off heat. That is for the growth of the host that favours the solute most, with a chemical potential, counted from the element at 0 K, of −2.72 eV for Rh, in equilibrium with solid Rh₂Al₉ from the Materials Project. The heat would be −0.48 eV on Rh2, 0.39 eV on Al3, 0.55 eV on Al2 and 0.96 eV on Al1, in the growth that favours each. So those differences needn't be site preferences. The Au prefers the site of Rh1 to that of Al3 by 1.22 eV where the host is grown poorest in Rh, and the site of Rh1 to that of Al3 by 0.25 eV where it is poorest in Al. At saturation the heat on Rh1 is 0.84 eV, with chemical potentials, counted from the elements at 0 K, of −1.39 eV for Au and −2.72 eV for Rh, in equilibrium with solid AuAl₂ from the Materials Project and solid Rh₂Al₉ from the Materials Project. The higher the heat at saturation, the less dissolves.", "With the Au on Rh1, relaxing moves the nearest atoms: 9 Al by 0.08 Å outwards on average. The Au stays on the site, and as nearest neighbours has 9 Al at 2.51 to 2.77 Å. By the cell's stress and the host's bulk modulus, each atom of Au would swell the crystal by 5.2 Å³, or 35% of a mean atom's volume. This state has no moments, and no run started with one on the solute.", "On Rh2 the Au would change the volume by +5.6 Å³, and has 10 Al at 2.53 to 2.87 Å. On Al3 it would change the volume by +2.9 Å³, and has 4 Rh at 2.62 to 3.00 Å and 7 Al at 2.69 to 2.82 Å. On Al2 it would change the volume by +1.3 Å³, and has 3 Rh at 2.66 to 2.89 Å and 10 Al at 2.85 to 3.04 Å. On Al1 it would change the volume by +6.9 Å³, and has 6 Al at 2.65 Å and 6 Rh at 2.75 Å.", "No site between the atoms was calculated. Each cell was relaxed again after the Au had been pushed 0.3 Å off its place, so that no symmetry could hold it. That gained no more than 0.02 eV. A lower form may still have been missed. Zero-point motion and the entropy of vibrations are left out."]}, "run_times": {"this_property": ["Choice of a supercell: 2 s on 16 vCPUs (AMD EPYC).", "r²SCAN single point, 13 runs: from 38 s (84 atoms, 3×3×3 k-mesh, spin-polarised) to 6.0 min (84 atoms, 175 k-points) on 16 vCPUs (AMD EPYC), summing to 28 min.", "r²SCAN relaxation in a fixed cell, 15 runs (84 atoms, 3×3×3 k-mesh): from 23 s (4 steps) to 2.3 min (5 steps) on 16 vCPUs, summing to 19 min.", "Together these used 12 vCPU-hours.", "Its runs, timed or not, include those on the perfect crystal, but not any shared ones behind its elements' energies and its competing phases."]}}